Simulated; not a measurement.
{"formula": "Cs2ZrMo3O12", "space_group": "C2/c", "property": "dielectric response", "method": {"name": "r²SCAN perturbation theory, at 0 K", "program": "dft", "known_error": "In our tests against measurements, in r²SCAN, electronic permittivities under 5, in transition metals' compounds, were typically 10% off (4 crystals), and static ones under 20 were 4% off (85, mostly measured at room temperature)."}, "notes": ["The indices and the reflectance, at normal incidence, hold well below the gap and above the vibrations, and the polarisability is by Clausius and Mossotti's relation. A single permittivity is a mean over directions, and the single index and the reflectance follow from the mean electronic permittivity. The principal indices are listed lowest first, and the birefringence is their spread.", "Tensors have x along a and y in the plane of a and b, and a Born tensor is that of the atom at its site's listed position, with a row for each direction of the field. An element's sites are numbered in the structure's order.", "The listed frequencies are harmonic, at Γ and transverse, with each degenerate set given once. Stability away from Γ wasn't calculated.", "The remaining notes are on the crystal's structure and ground state.", "In a wide-gap oxide of Ti, V, Nb, Ta, Mo or W, the gap in r²SCAN is typically 0 to 15% below the measured edge of absorption, by our tests."], "caution": "Some of these results are doubtful; see the notes after them.", "structure": {"cell": {"a": 19.447, "b": 6.986, "c": 10.843, "beta": 105.52}, "sites": [["Cs", "8f", 0.1663, 0.4656, 0.0644], ["Zr", "4a", 0, 0, 0], ["Mo", "4e", 0, 0.6111, 0.25], ["Mo", "8f", 0.1311, 0.0966, 0.3207], ["O", "8f", 0.011, 0.2427, 0.8924], ["O", "8f", 0.074, 0.4672, 0.2684], ["O", "8f", 0.077, 0.1404, 0.4316], ["O", "8f", 0.0814, 0.0972, 0.1525], ["O", "8f", 0.1665, 0.1296, 0.8548], ["O", "8f", 0.2036, 0.2484, 0.3471]], "relaxed_in": "r²SCAN", "starting_structure": "a calculated one from the Materials Cloud three-dimensional crystals database, as copied in the data set Massive Atomic Diversity"}, "values": {"static_permittivity": 8.22, "electronic_permittivity": 3.02, "ionic_permittivity": 5.2, "refractive_index": 1.74, "principal_refractive_indices": [1.711, 1.711, 1.793], "birefringence": 0.082, "reflectance_below_the_gap": 0.073, "electronic_polarisability_Å3_per_formula_unit": 34.1, "static_permittivity_tensor": [[6.75, 0, -0.95], [0, 7.8, 0], [-0.95, 0, 10.1]], "electronic_permittivity_tensor": [[2.93, 0, -0.04], [0, 2.93, 0], [-0.04, 0, 3.21]], "born_charges_e": [{"site": "Cs", "mean": 1.39, "tensor": [[1.5, 0.17, 0.08], [0.09, 1.3, 0.06], [0.07, -0.06, 1.37]]}, {"site": "Zr", "mean": 6.43, "tensor": [[5.71, -0.35, -0.63], [0.43, 5.38, -0.33], [-0.7, 0.12, 8.19]]}, {"site": "Mo1", "mean": 3.86, "tensor": [[2.99, 0, -0.28], [0, 4.38, 0], [-0.11, 0, 4.2]]}, {"site": "Mo2", "mean": 4.14, "tensor": [[4.03, -0.38, -0.01], [0.15, 3.92, -0.09], [-0.07, -0.03, 4.48]]}, {"site": "O1", "mean": -2.21, "tensor": [[-0.85, -0.52, 0.55], [-0.46, -2.66, 1.82], [0.56, 2.04, -3.12]]}, {"site": "O2", "mean": -1.29, "tensor": [[-1.54, 0.84, -0.12], [1.29, -1.65, 0.21], [-0.12, 0.15, -0.68]]}, {"site": "O3", "mean": -2.2, "tensor": [[-3.15, -0.37, 1.56], [-0.38, -1.21, 0.14], [2.04, 0.24, -2.23]]}, {"site": "O4", "mean": -2.3, "tensor": [[-1.29, -0.18, -1.02], [-0.32, -1.08, -0.45], [-1.52, -0.56, -4.53]]}, {"site": "O5", "mean": -1.26, "tensor": [[-1.06, -0.71, -0.24], [-0.47, -2.0, -0.38], [-0.21, -0.46, -0.74]]}, {"site": "O6", "mean": -1.41, "tensor": [[-2.0, -0.83, -0.34], [-0.78, -1.49, -0.16], [-0.34, -0.19, -0.74]]}], "infrared_active_frequencies_cm-1": [34, 40, 50, 58, 63, 63, 65, 68, 78, 78, 79, 92, 96, 96, 120, 122, 135, 153, 153, 170, 173, 220, 222, 224, 227, 237, 250, 273, 293, 306, 316, 319, 329, 333, 348, 353, 364, 366, 373, 375, 389, 397, 696, 718, 735, 789, 802, 825, 902, 908, 923, 960, 964, 972], "permittivity_that_each_adds": [0.21, 0.45, 0.1, 0.21, 0.08, 0.14, 0.14, 0.37, 0.23, 0.0, 0.07, 0.01, 0.0, 0.0, 0.01, 0.02, 0.04, 0.03, 0.02, 0.01, 0.28, 0.08, 0.89, 0.0, 0.03, 0.06, 0.09, 0.02, 0.07, 0.01, 0.02, 0.09, 0.0, 0.12, 0.0, 0.04, 0.01, 0.07, 0.03, 0.01, 0.06, 0.12, 0.53, 0.0, 0.02, 0.17, 0.02, 0.11, 0.06, 0.0, 0.06, 0.0, 0.0, 0.0], "other_optical_frequencies_cm-1": [22, 36, 42, 44, 54, 58, 63, 68, 74, 78, 81, 87, 104, 112, 123, 140, 140, 163, 174, 192, 197, 203, 208, 224, 248, 282, 287, 307, 320, 333, 336, 356, 360, 366, 370, 376, 379, 401, 437, 719, 739, 817, 818, 904, 912, 922, 947, 959, 962, 964, 971], "highest_polar_longitudinal_frequency_cm-1": 973}, "ground_state": {"method": "r²SCAN", "program": "dft", "energy_above_hull_meV_per_atom": 0, "magnetic_order": "none"}, "notes_on_the_results": {"notes": ["Of the 5.20 that the ions add to the mean permittivity, 0.89 comes from the vibration at 222 cm⁻¹ (kinetic energy 59% Zr and 38% O), 0.53 from that at 696 cm⁻¹ (75% O and 24% Mo) and 0.45 from that at 40 cm⁻¹ (80% Cs). The lowest vibration that adds 0.1 or more is at 34 cm⁻¹ (82% Cs), and adds 0.21. The polar vibrations' mean frequency, weighted by what each adds and taken over inverse squares, is 79 cm⁻¹.", "The lowest optical vibration's kinetic energy is 41% O, 40% Mo and 20% Cs, and the highest one's 95% O.", "The lowest vibration at Γ, at 22 cm⁻¹, is too near zero to tell whether the crystal would distort.", "The structure's symmetry forbids piezoelectricity."]}, "run_times": {"this_property": ["r²SCAN DFPT Γ-point phonons, permittivity and Born charges with their ground state (36 atoms, 16 k-points, further k-points of its own for the field's response): 3.4 min on 16 vCPUs (Intel Xeon)."]}}